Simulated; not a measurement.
{"formula": "BaS", "space_group": "Fm-3m", "property": "relaxed structure and ground state", "method": {"name": "r²SCAN", "program": "VASP 6.6.1", "in_general": "The crystal is relaxed with density functional theory in VASP, a plane-wave PAW code, using r²SCAN, a meta-GGA functional, with spin. DFT starts from a learned potential's guess (PET-MAD or PET-OMat) where that lies near the starting structure, and from the starting structure too where the guess goes far. A few collinear magnetic orders are tried wherever a moment survives, and the relaxation keeps the starting symmetry unless such an order lowers it. All this is at 0 K, for perfectly ordered crystals, without zero-point energy, spin–orbit coupling, a Hubbard U or long-range dispersion forces. VASP gives the energies, forces and stresses, and our own optimiser moves the atoms and the cell, with the stress corrected for the finite cutoff."}, "values": {"volume_Å3_per_atom": 33.18, "density_g_per_cm3": 4.24, "formation_energy_eV_per_atom": -2.43, "cohesive_energy_eV_per_atom": 4.91, "band_gap_eV": 2.58, "least_direct_gap_eV": 2.7, "magnetic_order": "none"}, "structure": {"cell": {"a": 6.427}, "sites": [["Ba", "4a", 0, 0, 0], ["S", "4b", 0.5, 0.5, 0.5]], "relaxed_in": "r²SCAN", "starting_structure": "a measured one from the Crystallography Open Database", "before_relaxation": {"space_group": "Fm-3m", "cell": {"a": 6.388}, "sites": [["Ba", "4a", 0, 0, 0], ["S", "4b", 0.5, 0.5, 0.5]]}}, "measured": ["Measured at an unlisted temperature: a = 6.388 Å (Wyckoff, Crystal Structures, volume 1, 1963; COD 9008600). The relaxed volume is 1.8% larger."], "notes_on_the_results": {"notes": ["Relaxed BaS: space group Fm-3m, 2 atoms in the primitive cell, 33.18 Å³ per atom, 4.24 g/cm³", "Neighbours: Ba has 6 S at 3.21 Å [BaS₆ octahedron]. S has 6 Ba at 3.21 Å.", "Formation energy: −2.430 eV per atom, from bcc Ba (space group Im-3m) and orthorhombic S₈ (space group Fddd).", "Cohesive energy: 4.91 eV per atom, from free atoms. The elements' own are Ba 2.03, S 2.93.", "Magnetism: no moments survive from a start with parallel spins.", "Band gap (r²SCAN): 2.58 eV, indirect, from Γ to X. The least direct gap is 2.70 eV, at X."]}, "run_times": {"this_calculation": ["VASP, r²SCAN single point, 2 runs (2 atoms): 23 s (4×4×4 k-mesh, spin-polarised, light settings) and 23 s (7×7×7 k-mesh) on 4 vCPUs (AMD EPYC).", "The learned potential PET-OMat, finite-difference Hessian to precondition DFT's relaxation (2 atoms): 12 s on 4 vCPUs (AMD EPYC).", "VASP, r²SCAN relaxation (2 atoms, 4×4×4 k-mesh, 3 steps): 41 s on 4 vCPUs (AMD EPYC).", "VASP, r²SCAN single point with band energies (2 atoms, 5×5×5 k-mesh, bands at 66 k-points): 43 s on 4 vCPUs (AMD EPYC).", "Together these used 9.5 vCPU-minutes."]}}